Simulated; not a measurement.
{"formula": "Ti2VB2", "space_group": "P4/mbm", "property": "plasma frequency and Fermi velocity", "method": {"name": "r²SCAN", "program": "The DFT code and BoltzTraP2 26.3.1", "known_error": "In our tests on 28 metals, its plasma frequencies missed the measured ones by 13% in the median and were mostly too high, most of all in the magnets Fe and FeSn, at 1.7 and 2.6 times the measured."}, "notes": ["BoltzTraP2 interpolated the bands from 588 irreducible k-points. The sums over the Fermi surface are at 300 K, without spin–orbit coupling. The plasma frequency is Drude's, unscreened. All electrons are taken to have one mean free path λ, which isn't calculated. Correlations that make electrons heavier are left out.", "These are the figures of the magnetic order that is given, and can change much with that order.", "The remaining notes are on the crystal's structure and ground state.", "r²SCAN can give a metal moments that are too large, or that the real one lacks, and can choose the wrong order."], "structure": {"cell": {"a": 5.939, "c": 3.192}, "sites": [["Ti", "4g", 0.1799, 0.6799, 0], ["V", "2b", 0, 0, 0.5], ["B", "4h", 0.3936, 0.8936, 0.5]], "relaxed_in": "r²SCAN", "starting_structure": "a calculated one from the Alexandria database"}, "values": {"plasma_frequency_eV": 2.41, "rms_fermi_velocity_1e5_m_per_s": 2.21, "resistivity_times_mean_free_path_1e-16_ohm_m2": 19.9, "lowest_plasma_frequency_eV": 1.96, "highest_plasma_frequency_eV": 2.61, "resistivity_times_mean_free_path_along_best_axis_1e-16_ohm_m2": 16.9, "resistivity_times_mean_free_path_along_worst_axis_1e-16_ohm_m2": 30.3}, "ground_state": {"method": "r²SCAN", "program": "dft", "energy_above_hull_meV_per_atom": 28, "magnetic_order": "antiferromagnetic"}, "notes_on_the_results": {"notes": ["The plasma frequency is 2.61 eV in the ab plane and 1.96 along c, with a root mean square of 2.41. On their own k-mesh, these sums have 0.51 states per eV and atom at the Fermi level.", "The resistivity times λ is 16.9 × 10⁻¹⁶ Ω m² in the ab plane and 30.3 along c, with a harmonic mean of 19.9."]}, "run_times": {"this_property": ["r²SCAN single point with band energies, 8 runs (20 atoms, 392 k-points, spin-polarised): from 19 s (bands at 45 k-points) to 55 s (bands at 320 k-points) on 16 vCPUs (AMD EPYC), summing to 5.0 min.", "BoltzTraP2, band interpolation and Boltzmann transport, 4 runs (20 atoms, 22 bands): from 8 s (45 irreducible k-points) to 14 s (588 irreducible k-points) on 4 vCPUs (Intel Xeon), summing to 41 s.", "Together these used 82 vCPU-minutes."]}}